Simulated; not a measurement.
{"formula": "Ba2SeS", "space_group": "R-3m", "property": "point defect", "of": {"defect": "K on Ba's site"}, "method": {"name": "r²SCAN+rVV10 supercell at one k-point, searched from several starting structures in PBEsol, corrected for its size, and set against HSE06's band edges", "program": "VASP 6.6.1, with our DFT code for the band edges and the permittivity, and pydefect 0.10.1 for the correction", "known_error": "Twenty-four acceptors' levels were 0.26 eV from measured ones on average, and mostly too deep, and localised holes were up to 0.8 eV too deep; formation energies were 0.5 eV off for Schottky and Frenkel pairs, nearly all in halides, and a like calculation of neutral oxygen vacancies was 0.8 eV off."}, "notes": ["Charges from +1 to −1 were calculated, in a supercell of 48 atoms whose images lie 12.2 Å apart. There, at one mean-value k-point, away from Γ, VASP relaxed ten defect structures with PBEsol, and then, with r²SCAN+rVV10, the best at each charge that the defect held. A relaxation stops, often at its first step in the second functional, once it is predicted to gain under 4 meV more in the first or 8 meV in the second, and that gain is counted. One that runs out of steps may have up to 50 meV left. The size correction (after Kumagai and Oba) uses a static permittivity of 12.3 to 12.4 by axis.", "The remaining notes are on the crystal's structure and ground state.", "The gap in r²SCAN+rVV10 is typically 20 to 30% too narrow, by our tests."], "caution": "Some of these results are doubtful; see the notes after them.", "structure": {"cell": {"a": 4.595, "c": 22.526}, "sites": [["Ba", "6c", 0, 0, 0.2473], ["Se", "3a", 0, 0, 0], ["S", "3b", 0, 0, 0.5]], "relaxed_in": "r²SCAN+rVV10", "starting_structure": "a calculated one from the Alexandria database"}, "values": {"host_band_gap_eV": 2.9, "stable_charges": [0, -1], "further_charges_may_be_stable": true, "transition_levels": [{"charges": "0/-1", "above_valence_band_eV": 0.44, "below_conduction_band_eV": 2.46, "kind": "hole localised at the defect"}], "formation_energy_with_fermi_level_at_valence_band_top_eV": {"+1": 1.64, "0": 0.96, "-1": 1.4}, "formation_energy_with_fermi_level_in_mid_gap_eV": -0.05, "growth_for_these_energies": {"favours_the_defect": "most", "chemical_potentials_from_elements_at_0_K_eV": {"K": -1.7, "Ba": -4.27}, "in_equilibrium_with": ["solid BaSe from the Materials Project", "solid K₂Se₂ from the Materials Project"]}, "unpaired_electrons": {"0": 1, "-1": 0}, "capture_of_a_carrier": {"charge_before": 0, "captures": "electron", "zero_phonon_line_eV": 2.46, "relaxation_energy_eV": 0.41, "mean_phonon_energy_meV": 17, "huang_rhys_factor": 23.5, "classical_barrier_to_nonradiative_capture_eV": 2.61, "emission_peak_if_radiative_eV": 2.06, "emission_width_at_300_K_eV": 0.35}}, "ground_state": {"method": "r²SCAN+rVV10", "program": "our DFT code", "energy_above_hull_meV_per_atom": 4, "magnetic_order": "none"}, "notes_on_the_results": {"notes": ["Aligned by the mean electrostatic potential, HSE06's valence-band top lies 0.35 eV below r²SCAN+rVV10's, and its conduction-band bottom 0.28 eV above r²SCAN+rVV10's, whose gap is 2.27 eV with the supercell's settings. Unless it is said below, a deep level stays put while those edges move, so its depth changes by that edge's shift.", "At the level (0/−1) the hole is localised on a single Se (one with 5 Ba and 1 K neighbours). Its energy is taken from the orbital that it empties, in the distorted cell with that orbital filled, since r²SCAN would spread it out, and moves with the valence-band top from r²SCAN to HSE06. It isn't known whether the defect can turn positive, since no starting structure put a second hole into the first one's distortion.", "At a charge of −1, it has 3 S at 3.33 Å and 3 Se at 3.37 Å, where Ba had 3 S at 3.21 Å and 3 Se at 3.29 Å. At a charge of 0 the defect has the localised hole. 61% of its orbital is on one Se, with 11% on another Se, 4.5 Å away. The first Se's 5 bonds to Ba, of 3.22 to 3.27 Å, lengthen by between 0.08 and 0.13 Å, and its bond to K, of 3.37 Å, lengthens by 0.03 Å.", "At a charge of +1 it or the atoms near it can rearrange, but the best such structure that was found misses being stable by 0.68 eV where it comes nearest: it has 3 S at 2.98 to 3.37 Å and 3 Se at 3.09 to 3.41 Å, where Ba had 3 S at 3.21 Å and 3 Se at 3.29 Å, and lies 0.6 Å off the site, and 2 S atoms have moved 1.2 Å towards the defect's site, and two S have formed a bond of 2.14 Å.", "These energies put the crystal 4 meV per atom above its competing phases of other formulas, which is within the functional's error, so it is taken as level with them, which narrows the chemical potentials' range or fixes them.", "At a charge of 0 the defect can capture an electron from the conduction-band bottom, which frees 2.46 eV. The atoms then move, by 3.0 amu^½ Å in mass-weighted distance, and give 0.41 eV to phonons, so the emission peaks at 2.06 eV. Of that relaxation, 0.20 eV is the correction for the cell's size, mostly for the ions' polarisation beyond it. The motion and its forces are only those within the cell. By the forces that set off that motion, the phonons' mean energy is 17 meV, and so the Huang–Rhys factor is 24. That makes the band 0.20 eV wide at half its height in the cold, and 0.35 eV at 300 K. The two states' parabolas cross 2.6 eV up, which is the classical barrier to capture without light. Any error in HSE06's gap passes into these energies. Stiff modes rule the phonons' mean energy, so the Huang–Rhys factor is a lower bound. In our tests in GaN, this method's emission peaks were 0.15 to 0.9 eV too low.", "With the Fermi level less than 1.50 eV below the conduction-band bottom its energy is below zero, so it would form until it had pushed the Fermi level back.", "Only the nearest neighbours are listed, so longer bonds may be left out. HSE06 often makes so wide a gap too narrow, by a few tenths of an eV or, in the widest, by over 2 eV, so levels may lie further from one edge or both than is given, and one just inside the true gap may be missed. The edges' error also passes into the formation energies of charged states, and of those with a shallow or localised carrier."]}, "run_times": {"this_property": ["Our DFT code, r²SCAN single point, 2 runs (4 atoms): 4 s (64 k-points) and 5 s (256 k-points) on 4 vCPUs (AMD EPYC).", "Our DFT code, r²SCAN single point with band energies, 2 runs (4 atoms, 64 k-points): 5 s (bands at 9 k-points) and 6 s (bands at 48 k-points) on 4 vCPUs (AMD EPYC).", "Our DFT code, HSE06 single point (4 atoms, 64 k-points): 10 s on 16 vCPUs (Intel Xeon).", "Our DFT code, r²SCAN single point with band energies (4 atoms, 196 k-points, bands at 4 k-points): 10 s on 4 vCPUs (Intel Xeon).", "Our DFT code, r²SCAN DFPT Γ-point phonons, permittivity and Born charges with their ground state (4 atoms, 108 k-points, further k-points of its own for the field's response): 57 s on 4 vCPUs (Intel Xeon).", "pydefect, finite-size charge corrections, 15 runs: 2 s each on 4 vCPUs (AMD EPYC), summing to 30 s.", "Its runs, timed or not, include those on the perfect crystal, and any on an element, but not those behind its hull of competing phases."]}}